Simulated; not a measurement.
{"formula": "BaAu4As3", "space_group": "P4/mmm", "property": "relaxed structure and formation energy", "method": {"name": "r²SCAN", "program": "our DFT code", "known_error": "On compounds other than oxides and halides in our tests, it missed measured formation enthalpies by 0.06 eV per atom and volumes by 1.6% on average. Its competing phases and elements may have used any of our builds. Put on one zero, their energies agreed within 0.13 meV per atom in nine of ten, but about one magnetic run in fifty ended in another state."}, "notes": ["A learned potential took the relaxation's first steps, and DFT finished it. No distortion of lower symmetry was looked for, except any that an order of spins or orbitals brings, so the crystal may be unstable against one.", "The values with spin–orbit coupling rest on a further run, with no atom moved. All the others leave it out. In our tests on six compounds, our DFT code and VASP differed by 0.01 eV per atom on average in the coupling's effect on the formation energy.", "The hull is built from a list of measured and predicted phases of these elements, in the same method. Most of those were relaxed by a learned potential and then loosely by DFT, which in a few left the potential's cell as it was.", "In our tests the cohesive energies of 22 transition metals missed by 0.4 eV per atom on average, and a compound carries its elements' errors in proportion.", "The states at the Fermi level are averaged over about 0.1 eV.", "A label such as As1 counts that element's sites, in the structure's order.", "The formation energy is relative to bcc Ba, fcc Au and black As (not its usual form).", "Our list of phases has no other structure of this formula, so none was compared."], "structure": {"cell": {"a": 4.702, "c": 8.017}, "sites": [["Ba", "1a", 0, 0, 0], ["Au", "4i", 0, 0.5, 0.3198], ["As", "1b", 0, 0, 0.5], ["As", "2h", 0.5, 0.5, 0.1588]], "relaxed_in": "r²SCAN", "before_relaxation": {"source": "a calculated one from the Alexandria database", "space_group": "P4/mmm", "cell": {"a": 4.723, "c": 8.178}, "sites": [["Ba", "1a", 0, 0, 0], ["Au", "4i", 0, 0.5, 0.3198], ["As", "1b", 0, 0, 0.5], ["As", "2h", 0.5, 0.5, 0.1569]]}}, "values": {"formation_energy_eV_per_atom": -0.285, "energy_above_hull_meV_per_atom": 152, "cohesive_energy_eV_per_atom": 3.33, "band_gap_eV": 0.0, "states_at_fermi_level_per_eV_per_atom": 0.27, "unenhanced_sommerfeld_coefficient_mJ_per_K2_per_mol_of_atoms": 0.64, "density_g_per_cm3": 10.77, "volume_Å3_per_atom": 22.15, "magnetic_order": "none", "formation_energy_with_spin_orbit_eV_per_atom": -0.275, "band_gap_with_spin_orbit_eV": 0.0, "states_at_fermi_level_with_spin_orbit_per_eV_per_atom": 0.28, "dimensions_of_bonding": 3, "is_polar": false, "nearest_neighbours_Å": {"As–As": 2.55, "Au–As": 2.68, "Ba–Au": 3.48}, "neighbours": {"Ba": "8 Au at 3.48 Å and 8 As at 3.56 Å [2 more As at 4.01 Å]", "Au": "4 As (2 at 2.68 and 2 at 2.76 Å), 5 Au (1 at 2.89 and 4 at 3.32 Å) and 2 Ba at 3.48 Å [AuAs₄ tetrahedron, angles 105 to 122°]", "As1": "8 Au at 2.76 Å", "As2": "1 As at 2.55 Å, 4 Au at 2.68 Å and 4 Ba at 3.56 Å"}, "lowest_mixture_of_other_formulas": [{"formula": "BaAu2As4", "space_group": "Fddd", "share_of_atoms": 0.583, "formation_energy_eV_per_atom": -0.517, "structure_is_by_analogy": true}, {"formula": "Au", "share_of_atoms": 0.292}, {"formula": "BaAuAs", "space_group": "P6_3/mmc", "share_of_atoms": 0.125, "formation_energy_eV_per_atom": -1.085, "structure_is_from": "the Materials Project"}], "energy_above_that_mixture_meV_per_atom": 152}, "notes_on_the_results": {"notes": ["Through its 8 As, Ba shares faces with 4 Ba, edges with 4 Ba and 8 Au, and corners with 16 Au. Through its 4 As, Au shares edges with 2 Ba and 5 Au, and corners with 4 Ba and 10 Au (Au–As–Au 106 to 180°).", "No lower state came from starting with parallel or opposed spins."]}, "run_times": {"relaxation_and_ground_state": ["The learned potential PET-MAD, first guess at the structure, which DFT may not use (8 atoms): 11 s on 4 vCPUs (AMD EPYC).", "Our DFT code, r²SCAN single point, 8 runs: from 8 s (8 atoms, 192 k-points, spin-polarised, light settings) to 30 s (16 atoms, 96 k-points, spin-polarised, light settings) on 4 vCPUs, summing to 1.9 min.", "Our DFT code, r²SCAN single point, 3 runs (16 atoms, spin-polarised, light settings): from 7 s (128 k-points) to 30 s (96 k-points) on 16 vCPUs, summing to 54 s.", "Our DFT code, r²SCAN relaxation (8 atoms, 216 k-points, 6 steps): 21 s on 4 vCPUs (Intel Xeon).", "Our DFT code, r²SCAN single point with band energies (8 atoms, 294 k-points, bands at 126 k-points): 36 s on 4 vCPUs (Intel Xeon).", "Our DFT code, r²SCAN single point with density of states (8 atoms, 108 k-points, 864-point k-mesh for the density of states): 25 s on 4 vCPUs (Intel Xeon).", "Our DFT code, r²SCAN+SOC single point with density of states (8 atoms, 108 k-points, 864-point k-mesh for the density of states): 13 s on 16 vCPUs (AMD EPYC).", "Together these used 32 vCPU-minutes."]}}